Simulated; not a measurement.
{"formula": "Li4SrCu3F12", "space_group": "Im-3", "property": "Bader charges", "method": {"name": "r²SCAN+U (U = 3 eV on Cu), with Bader's analysis of the density", "program": "our DFT code", "known_error": "In our tests on over 100 crystals, our DFT code's and VASP's mean charges of an element differed by 0.01 e in the median, and by about 0.3 e at most, in perchlorates, where our DFT code's match a calculation with all the electrons."}, "notes": ["A Bader charge is not an oxidation state: in a salt it's usually smaller, and in an alloy it also counts how the atoms share the space.", "Our own script averages the atoms' charges, and gives any maximum of the density on a bond between two like atoms of a non-metal or metalloid to those atoms.", "The remaining notes are on the crystal's structure and ground state.", "In our tests on five chlorides and bromides, the gap in r²SCAN with a U was up to 1.5 eV too narrow. We have tested no fluoride, whose gap may be several eV too narrow.", "r²SCAN+U can choose the wrong magnetic order, or give one to a crystal that really has none."], "caution": "The crystal's structure or ground state is in some doubt; see the notes after the results.", "structure": {"cell": {"a": 7.406}, "sites": [["Li", "8c", 0.25, 0.25, 0.25], ["Sr", "2a", 0, 0, 0], ["Cu", "6b", 0, 0.5, 0.5], ["F", "24g", 0, 0.1741, 0.3105]], "relaxed_in": "r²SCAN+U (U = 3 eV on Cu)", "starting_structure": "a calculated one from the Alexandria database"}, "values": {"mean_charges_e": {"Li": 0.91, "Sr": 1.73, "Cu": 1.4, "F": -0.8}, "mean_basin_volumes_Å3": {"Li": 2.7, "Sr": 15.0, "Cu": 9.9, "F": 12.3}}, "ground_state": {"method": "r²SCAN+U", "program": "our DFT code", "energy_above_hull_meV_per_atom": 0, "magnetic_order": "ferromagnetic", "kind_of_order_is_decided_in_this_method": false}, "notes_on_the_results": {"notes": ["The remaining notes are on the crystal's structure and ground state.", "The magnetic order is undecided, since the lowest states are too close to rank with confidence."]}, "run_times": {"this_property": ["Our DFT code, r²SCAN+U single point with Bader charges (20 atoms, 6×6×6 k-mesh, spin-polarised): 44 s on 4 vCPUs (Intel Xeon)."]}}